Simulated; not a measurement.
{"material": "amorphous Ta₅₂Sc₂₆Hf₁₇Si₅ oxide", "nominal_atomic_percent": {"Hf": 5.43, "O": 68.05, "Sc": 8.31, "Si": 1.6, "Ta": 16.61}, "how_its_cells_were_made": "The learned potential PET-MAD-S 1.6 cooled 6 melts of about 98 atoms (starting temperature 3800 to 4500 K) at 85 to 98 K/ps, with its pressure corrected to DFT's, to 45% of their starting temperature, and then to 300 K in a few ps. VASP, in r²SCAN+rVV10 without spin, then relaxed each glass's atoms and volume at 0 K. Springs kept the hot anions from pairing. So fast a quench leaves more disorder than a real glass has, and the composition may really crystallise or unmix.", "cell": "Number 5 of 6. One cell's values scatter about the glass's.", "atoms_in_the_cell": {"Hf": 6, "O": 66, "Sc": 8, "Si": 1, "Ta": 16}, "structure": {"method": "A learned potential's quench, last relaxed in r²SCAN+rVV10 by our DFT code.", "cubic_cell_side_angstrom": 10.832, "positions_angstrom": {"Hf": [[3.42, 3.43, 1.52], [2.74, 9.42, 0.54], [6.81, 4.7, 4.8], [6.31, 0.22, 5.5], [0.52, 4.64, 0.69], [9.24, 8.9, 5.52]], "O": [[0.41, 9.2, 4.98], [9.71, 0.16, 5.72], [6.25, 10.78, 7.49], [7.79, 7.09, 8.12], [7.35, 1.92, 6.12], [2.42, 7.71, 7.25], [2.32, 5.42, 1.35], [5.29, 8.13, 7.54], [3.55, 8.51, 9.6], [0.38, 2.04, 5.43], [1.27, 2.36, 8.64], [5.25, 9.99, 3.99], [9.0, 2.89, 7.88], [1.95, 3.15, 0.24], [0.99, 6.18, 3.61], [6.02, 7.66, 3.57], [9.62, 1.42, 2.85], [2.39, 5.61, 9.04], [4.68, 10.21, 0.5], [7.64, 0.52, 4.05], [10.55, 5.13, 8.39], [5.73, 6.35, 5.76], [2.9, 9.83, 2.52], [4.11, 9.65, 6.14], [6.35, 4.37, 9.01], [9.58, 7.19, 2.17], [10.76, 7.57, 7.96], [10.03, 3.13, 10.79], [4.1, 1.73, 2.41], [8.38, 5.43, 10.24], [2.82, 2.98, 5.94], [4.66, 4.79, 0.67], [6.92, 1.77, 9.28], [7.19, 9.26, 1.58], [7.04, 9.03, 5.78], [9.92, 9.9, 1.46], [4.99, 3.92, 4.63], [9.32, 8.28, 10.04], [2.24, 0.51, 4.59], [1.37, 10.18, 7.42], [7.94, 5.95, 3.63], [6.71, 9.6, 9.75], [7.32, 4.6, 6.68], [0.95, 9.08, 10.26], [1.37, 8.12, 1.65], [7.88, 3.31, 3.78], [7.0, 3.72, 1.08], [6.82, 6.75, 1.08], [4.31, 2.21, 10.62], [8.86, 9.39, 7.54], [3.91, 7.67, 1.16], [3.46, 0.27, 8.62], [7.54, 1.08, 1.23], [5.44, 6.61, 9.79], [1.51, 5.18, 6.12], [3.53, 7.49, 4.47], [10.83, 6.38, 10.69], [8.59, 9.05, 3.62], [10.06, 4.53, 2.15], [4.69, 1.38, 5.1], [9.66, 6.97, 5.29], [2.11, 3.52, 3.26], [5.12, 2.94, 7.17], [2.04, 0.49, 0.15], [9.99, 0.57, 9.31], [10.23, 4.2, 4.75]], "Sc": [[2.62, 7.05, 2.74], [5.99, 0.79, 10.74], [6.11, 6.07, 7.77], [5.68, 8.45, 0.25], [8.64, 2.98, 1.88], [3.57, 6.28, 10.54], [9.07, 2.01, 4.83], [10.56, 9.54, 8.75]], "Si": [[4.4, 2.86, 5.72]], "Ta": [[7.58, 7.63, 2.6], [0.81, 0.01, 5.7], [9.4, 6.51, 9.12], [6.99, 9.16, 7.96], [7.0, 2.86, 7.8], [3.33, 9.26, 7.83], [1.33, 3.63, 4.93], [5.08, 8.09, 5.22], [10.54, 8.26, 0.79], [3.77, 0.27, 3.51], [10.04, 5.85, 3.8], [1.29, 6.18, 7.67], [10.27, 2.34, 9.11], [2.73, 1.61, 9.75], [6.52, 5.1, 10.81], [8.45, 10.75, 2.4]]}}, "density": {"method": "The volume that VASP's r²SCAN+rVV10 gave after the learned potential's quench.", "known_error": "It was 4% from the measured density (root mean square) in 45 oxide glasses and dense films.", "g_per_cm3": 7.07}, "thermal_conductivity": {"method": "Calculated by the harmonic theory of Allen and Feldman, in r²SCAN+rVV10 without spin, by our plane-wave PAW DFT code. That relaxed the cell's atoms again at its volume, to 0.003 eV/Å, and found its force constants by perturbation theory, at 500 eV and Γ. They were interpolated to 4×4×4 wavevectors, with the long-ranged forces of the Born charges. A mode's diffusivity sums its couplings to the others by the heat flux, and we gave that sum's delta function a Gaussian's standard deviation of 1.2 meV, which is four spacings of the lower half of the modes. The modes have Bose–Einstein statistics, and the structure is frozen at every temperature. Anharmonicity, the long free paths of sound waves, any electrons' heat and a film's interfaces are left out.", "known_error": "It usually reads low, and it failed its check on films. For about 55 bulk oxide glasses at room temperature, it gave a median 0.8 of the measured value, and 0.65 to 1.1 for eight in ten. About a quarter of those were measured as diffusivities, which we multiplied by our own heat capacities. For 19 oxide and nitride films the median was 0.8 too, but that range was 0.5 to 1.6, and it predicted the changes between one laboratory's films no better than assuming none. In–Zn and In–Ga–Zn oxides read 0.45 to 0.75, and no oxide of Hf or Zr could be checked. Other temperatures are nearly unchecked, and the cold values can be much lower still, as Si₃N₄'s was at 100 K.", "at_300_k_w_per_m_k": 0.753, "along_x_y_and_z_at_300_k_w_per_m_k": [0.718, 0.812, 0.728], "by_temperature_w_per_m_k": {"100 K": 0.38, "150 K": 0.519, "200 K": 0.621, "250 K": 0.697, "300 K": 0.753, "400 K": 0.825, "500 K": 0.867, "600 K": 0.893}}, "dielectric_response": {"method": "Perturbation theory in r²SCAN+rVV10 by our DFT code, on a shifted 2×2×2 mesh, with the ions' part from the harmonic modes at Γ. One soft mode can dominate that part in a cell.", "known_error": "These weren't themselves checked against measurements. In 356 oxide cells both constants were a median 2% above those of a method in VASP, whose static constant erred by about 25% against measured oxides. That one was 1.6 to 1.8 times too high for five of nine films with much La or Zr, and only 0.4 to 0.6 of the four highest measured constants, those of Nb₂O₅, SrTa₂O₆, LaLuO₃ and a bismuth borate.", "electronic_dielectric_constant": 4.2, "static_dielectric_constant": 17.8, "mean_born_charges_e": {"Hf": 5.06, "O": -2.44, "Sc": 3.99, "Si": 3.87, "Ta": 5.92}}, "run_times": ["r²SCAN+rVV10 relaxation, perturbation theory with a field and Allen–Feldman sums in our DFT code (97 atoms): 634 s on 16 vCPUs (AMD EPYC)."]}